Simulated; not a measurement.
{"formula": "Sc13Sn2", "space_group": "P-1", "property": "magnetic ground state among collinear orders", "method": {"name": "r²SCAN", "program": "dft", "known_error": "On metals with no moment on V to Ni or in an f shell in our tests, it told rightly whether a magnet has a net moment or is an antiferromagnet in 4 of 7, gave moments to 7 of 18 that have no magnetic order, and made weak magnets' moments several times too large. Its competing phases and elements may have used any of our builds. Put on one zero, their energies agreed within 0.13 meV per atom in nine of ten, but about one magnetic run in fifty ended in another state."}, "notes": ["The moments are spins alone, and a site's is that within a sphere whose radius is about 0.4 of its atom's shortest bond.", "A label such as Sc1 counts that element's sites, in the structure's order.", "The values with spin–orbit coupling rest on a further run, with no atom moved and the spins started along c. All the others leave it out."], "caution": "Some of these results are doubtful; see the notes after them.", "values": {"magnetic_order": "antiferromagnetic", "kind_of_order_is_decided_in_this_method": false, "net_moment_μB_per_formula_unit": 0.0, "site_moments_μB": {"Sc1": [0.04, -0.04], "Sc2": [0.23, -0.23], "Sc3": [0.04, -0.04], "Sc4": [0.36, -0.36], "Sc5": [0.04, -0.04], "Sc6": [0.3, -0.3], "Sc7": [0.32, -0.32]}, "with_spin_orbit": {"sizes_of_spin_moments_μB": {"Sc": {"from": 0.04, "to": 0.36}}}, "without_it_on_the_same_k_points": {"sizes_of_spin_moments_μB": {"Sc": {"from": 0.04, "to": 0.36}}}, "list_of_orders": [{"order": "parallel spins (0.3 μB on only 54% of the Sc)", "energy_meV_per_magnetic_atom": 0}, {"order": "the ground state's order (spins opposed in all of the Sc7–Sc7 pairs at 3.30 Å)", "energy_meV_per_magnetic_atom": 1.5}, {"order": "spins opposed in all of the Sc3–Sc6 pairs at 3.23 Å (0.2 μB on only 46% of the Sc)", "energy_meV_per_magnetic_atom": 2.7}]}, "structure": {"cell": {"a": 6.27, "b": 7.887, "c": 8.153, "alpha": 67.34, "beta": 78.1, "gamma": 82.77}, "sites": [["Sc", "1a", 0, 0, 0], ["Sc", "2i", 0.1238, 0.4842, 0.7511], ["Sc", "2i", 0.206, 0.2182, 0.1596], ["Sc", "2i", 0.2679, 0.928, 0.5887], ["Sc", "2i", 0.3107, 0.6561, 0.9782], ["Sc", "2i", 0.3647, 0.4175, 0.3865], ["Sc", "2i", 0.4709, 0.1475, 0.7895], ["Sn", "2i", 0.0582, 0.7712, 0.3781]], "relaxed_in": "r²SCAN", "starting_structure": "a calculated one from the Alexandria database"}, "ground_state": {"method": "r²SCAN", "program": "dft", "energy_above_hull_meV_per_atom": 78}, "notes_on_the_results": {"notes": ["By their coarse meshes of k-points, the list's energies can be several meV off.", "The magnetic order is undecided, since the lowest states are too close to rank with confidence. One of them has a net moment of 3.1 μB per formula unit, and the values are for another. Spins are parallel out to 3.31 Å, and opposed in all of the Sc2–Sc6 pairs at 3.37 Å and in all of the Sc7–Sc7 pairs at 3.39 Å. DFT often gives a metal weak moments that the real one lacks, so this one's may not be real.", "This is the lowest state found from 47 collinear starts. The list's distances and energies, per magnetic atom, are from rougher runs with fewer k-points, on the structure relaxed from parallel spins. With the two compared states relaxed and with the full k-points, this state lies 0.4 meV per magnetic atom below parallel spins. The list leaves out further states, from +4.3 up. The atoms that count as magnetic here are 62% of the Sc."]}}